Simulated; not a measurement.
{"formula": "Ag2SO3", "space_group": "P2_1/c", "property": "electronic permittivity and Born charges", "method": {"name": "HSE06 perturbation theory, with the ions held, on the structure from r²SCAN", "program": "dft", "known_error": "In our tests of HSE06 on 19 crystals without moments, the electronic permittivity was typically 2% from the measured one, and at worst 35% too low."}, "notes": ["The indices and the reflectance, at normal incidence, hold well below the gap and above the vibrations, and the polarisability is by Clausius and Mossotti's relation. A single permittivity is a mean over directions, and the single index and the reflectance follow from the mean electronic permittivity. The principal indices are listed lowest first, and the birefringence is their spread.", "Tensors have x along a and y in the plane of a and b, and a Born tensor is that of the atom at its site's listed position, with a row for each direction of the field. An element's sites are numbered in the structure's order.", "The structure's stability wasn't tested in HSE06.", "The remaining notes are on the crystal's structure and ground state.", "r²SCAN puts Cu's and Ag's filled d levels too high, so such a compound's gap is typically 0.8 to 1.5 eV too narrow, and can close."], "structure": {"cell": {"a": 4.603, "b": 8.01, "c": 10.276, "beta": 111.88}, "sites": [["Ag", "4e", 0.069, 0.0217, 0.2027], ["Ag", "4e", 0.3652, 0.1129, 0.5641], ["S", "4e", 0.313, 0.7076, 0.6201], ["O", "4e", 0.1644, 0.6238, 0.1281], ["O", "4e", 0.3086, 0.6944, 0.4721], ["O", "4e", 0.3462, 0.2196, 0.784]], "relaxed_in": "r²SCAN", "starting_structure": "a measured one from the Crystallography Open Database"}, "values": {"electronic_permittivity": 3.82, "refractive_index": 1.96, "principal_refractive_indices": [1.892, 1.981, 1.99], "birefringence": 0.098, "reflectance_below_the_gap": 0.104, "electronic_polarisability_Å3_per_formula_unit": 10.2, "electronic_permittivity_tensor": [[3.62, 0, -0.11], [0, 3.96, 0], [-0.11, 0, 3.89]], "born_charges_e": [{"site": "Ag1", "mean": 1.3, "tensor": [[1.33, 0.17, 0.03], [0.03, 1.39, 0.02], [0.12, 0.01, 1.18]]}, {"site": "Ag2", "mean": 1.28, "tensor": [[1.27, 0.36, 0], [0.22, 1.24, 0], [-0.17, -0.09, 1.35]]}, {"site": "S", "mean": 2.55, "tensor": [[2.35, -0.85, 0.31], [-0.71, 2.25, 0.18], [0.23, -0.12, 3.04]]}, {"site": "O1", "mean": -1.72, "tensor": [[-1.73, -0.82, -0.05], [-0.42, -2.31, -0.05], [0.01, -0.09, -1.12]]}, {"site": "O2", "mean": -1.69, "tensor": [[-1.2, -0.21, 0.26], [-0.21, -1.29, -0.39], [0.64, 0.02, -2.59]]}, {"site": "O3", "mean": -1.72, "tensor": [[-2.02, 0.17, -0.56], [0.01, -1.28, -0.13], [-0.83, 0.05, -1.86]]}]}, "ground_state": {"method": "r²SCAN", "program": "dft", "energy_above_hull_meV_per_atom": 97, "magnetic_order": "none"}, "run_times": {"this_property": ["HSE06 single point (24 atoms, 16 k-points): 38 s on 16 vCPUs (Intel Xeon).", "HSE06 DFPT permittivity and Born charges with their ground state (24 atoms, 16 k-points, further k-points of its own for the field's response): 2.0 min on 16 vCPUs (AMD EPYC).", "Together these used 42 vCPU-minutes."]}}